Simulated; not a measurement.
{"material": "CuAl₂ on 6H-SiC(000-1)", "family": "contacts to silicon carbide", "design": {"semiconductor": "6H-SiC", "face": "(000-1)", "contact": "CuAl2"}, "name": "CuAl₂ on 6H-SiC(000-1)", "semiconductor": "6H-SiC", "semiconductor_face": "(000-1)", "contact": "CuAl2", "contact_structure": "relaxed from COD 9012196", "contact_space_group": "I4/mcm", "spin": "none, so any magnetic order is left out", "terminating_element": null, "segregated_element": null, "method": "Periodic cells of alternating semiconductor and contact, each with two interfaces and its own orientation of the contact, which takes the strain. The learned potential PET-MAD chose each cell's endings and arrangement. Our DFT code then relaxed all but the semiconductor's middle in r²SCAN (PAW, 480 eV). A barrier joins r²SCAN's Fermi level to the bulk's HSE06 band edges through the electrostatic potential in that middle, with spin–orbit coupling in the valence edge. It is the named face's, and the interface energy is the mean of that face's and the opposite one's. The interface energy is against the bulk semiconductor and the strained contact, whose strain energy is the learned potential's, at the chemical potentials given, which are in the middle of any range that is left free, and against the pure element for any added atoms. That with no reservoir has each cell at the potentials that favour it least, of those that the two crystals allow. A relaxation has settled once its forces are under 0.12 eV/Å and the next step promises under 0.03 eV, or once they are under 0.35 eV/Å and two steps have gained under 0.03 eV.", "check_against_measurements": {"summary": "This method failed its comparison with measurements on such contacts. Against 8 published barriers of cleanly laid or reacted contacts on bare 6H-SiC, it was 0.39 eV off (root mean square), and 0.18 eV too high on average. Seven more, on oxygen-covered 3C-SiC, were 0.71 eV too low. Over all 15, the difference between two contacts was 0.51 eV off, which is worse than the 0.41 eV of predicting none, and had the right sign in only 12 of 23 pairs that differ by 0.2 eV or more. Most compounds, and interface energies, are unchecked. The calculated gaps are 0.11 to 0.14 eV under the measured ones in Hara's thesis (Kyoto University). So these values are this method's, and aren't known to be a real contact's.", "properties": {}}, "notes": ["on this polar face the barrier is rough, as the potential's slope in the semiconductor's middle is followed in a straight line to the face", "every interface is clean and at 0 K; the search lets the outer 3 to 4 Å of each crystal mix, which for a reactive metal can take up most or all of the contact, as that may be only 11 Å thick", "the search is short and can miss the lowest arrangement, and the barriers have no image lowering or band bending", "the k-mesh is shifted to leave out the zone's centre, so states at a band's very edge aren't sampled; a negative barrier means that the Fermi level lies in the band, and its size is rough", "VASP supplied the band edges' small steps from the k-mesh to the true extrema, and the spin–orbit shift", "the search could add or remove outer atoms, so the element that meets the contact needn't be the one that usually ends this face"], "electron_barrier_eV": 2.11, "hole_barrier_eV": 0.8, "hse06_band_gap_eV": 2.91, "interface_energy_J_per_m2": 1.46, "interface_energy_with_no_reservoir_J_per_m2": 1.55, "values_are": "means over the cells", "cells_without_a_result": 0, "barrier_standard_error_eV": 0.19, "barrier_standard_error_is": "from the 0.27 eV by which such a contact's cells usually scatter", "chemical_potentials_against_the_elements_eV": {"Si": -0.36, "C": -0.36, "Cu": -0.24, "Al": -0.12}, "cells": [{"contact_face": "(110)", "contact_strains_percent": [-2.1, -4.0], "area_angstrom2": 57.4, "formula": "C64Al39Cu17Si63", "electron_barrier_eV": 2.23, "hole_barrier_eV": 0.68, "interface_energy_J_per_m2": 1.58, "rough_electron_barrier_at_the_opposite_face_eV": 0.99, "k_mesh": [4, 4, 1], "largest_force_eV_per_angstrom": 0.089, "relaxation_settled": true, "thickest_mixed_layer_angstrom": 0.0, "contact_atoms": 56, "contact_atoms_over_3.6_angstrom_from_the_semiconductors": 40, "structure_from_the_learned_potential": {"lattice_angstrom": [[6.153, 5.329, 0.0], [-7.692, 2.664, 0.0], [1.462, 1.387, 37.284]], "species": ["Al", "Al", "Al", "Cu", "Cu", "Cu", "Cu", "Cu", "Cu", "Al", "Al", "Al", "Al", "Al", "Al", "Al", "Al", "Al", "C", "Si", "Si", "Si", "Si", "Si", "Si", "Si", "C", "C", "C", "C", "C", "C", "C", "Si", "Si", "Si", "Si", "Si", "Si", "Si", "C", "C", "C", "C", "C", "C", "C", "Si", "Si", "Si", "Si", "Si", "Si", "Si", "C", "C", "C", "C", "C", "C", "C", "Si", "Si", "Si", "Si", "Si", "Si", "Si", "C", "C", "C", "C", "C", "C", "C", "Si", "Si", "Si", "Si", "Si", "Si", "Si", "C", "C", "C", "C", "C", "C", "C", "Si", "Si", "Si", "Si", "Si", "Si", "Si", "C", "C", "C", "C", "C", "C", "C", "Si", "Si", "Si", "Si", "Si", "Si", "Si", "C", "C", "C", "C", "C", "C", "C", "Si", "Si", "Si", "Si", "Si", "Si", "Si", "C", "C", "C", "C", "C", "C", "C", "Si", "Si", "Si", "Si", "Si", "Si", "Si", "C", "C", "C", "C", "C", "C", "C", "Al", "Al", "Al", "Al", "Al", "Al", "Al", "Cu", "Cu", "Cu", "Cu", "Cu", "Al", "Al", "Al", "Al", "Al", "Al", "Al", "Al", "Al", "Al", "Al", "Cu", "Cu", "Cu", "Cu", "Cu", "Cu", "Al", "Al", "Al", "Al", "Al", "Al", "Al", "Al", "Al"], "cartesian_positions_angstrom": [[-2.494, 2.249, -15.78], [2.091, 3.166, -15.716], [-0.946, 6.706, -15.648], [2.928, 5.355, -14.977], [-3.275, 6.193, -14.875], [-1.741, 4.444, -14.883], [-0.206, 2.711, -14.835], [-4.788, 1.803, -14.804], [-6.308, 3.649, -14.746], [-0.975, 0.47, -14.038], [0.575, 4.9, -13.917], [-4.023, 4.001, -13.752], [-6.211, 2.212, -12.815], [-1.66, 2.954, -12.759], [2.489, 6.408, -12.727], [3.464, 3.919, -12.678], [1.101, 2.42, -12.656], [-1.851, 5.669, -12.694], [1.618, 4.442, -12.243], [-4.638, 4.446, -10.442], [0.041, 1.81, -10.409], [-1.539, 4.406, -10.411], [1.521, 4.458, -10.4], [4.609, 4.411, -10.398], [-3.074, 1.766, -10.389], [0.012, 7.13, -10.364], [-1.512, 0.885, -9.829], [-3.095, 3.549, -9.806], [-1.533, 6.21, -9.786], [3.06, 3.553, -9.76], [1.532, 6.219, -9.743], [0.001, 3.57, -9.745], [-6.147, 3.564, -9.734], [-1.53, 0.887, -7.89], [-3.085, 3.554, -7.88], [-1.537, 6.216, -7.87], [3.075, 3.548, -7.865], [-0.002, 3.559, -7.858], [-6.148, 3.561, -7.852], [1.538, 6.222, -7.854], [-1.544, 2.664, -7.267], [3.084, 5.331, -7.262], [-1.538, 7.994, -7.258], [-3.077, 5.327, -7.258], [-4.612, 2.668, -7.245], [-0.002, 5.334, -7.244], [1.536, 2.67, -7.24], [-4.612, 2.667, -5.347], [-3.075, 5.328, -5.352], [-1.54, 2.664, -5.356], [-0.0, 5.331, -5.346], [-0.0, 0.001, -5.352], [1.539, 2.668, -5.345], [3.082, 5.33, -5.355], [-6.153, 3.553, -4.722], [3.079, 3.553, -4.723], [-3.075, 3.553, -4.722], [-1.539, 6.219, -4.723], [-1.538, 0.889, -4.724], [-0.002, 3.553, -4.723], [1.542, 6.217, -4.724], [-6.153, 3.553, -2.831], [3.077, 3.553, -2.831], [-3.077, 3.553, -2.831], [-1.538, 6.217, -2.831], [-1.538, 0.888, -2.831], [0.0, 3.553, -2.831], [1.538, 6.217, -2.831], [0.0, 1.776, -2.204], [1.538, 4.441, -2.204], [-4.615, 4.441, -2.204], [4.615, 4.441, -2.204], [-3.077, 1.776, -2.204], [-1.538, 4.441, -2.204], [0.0, 7.105, -2.204], [0.0, 1.776, -0.317], [1.538, 4.441, -0.317], [-4.615, 4.441, -0.317], [4.615, 4.441, -0.317], [-3.077, 1.776, -0.317], [-1.538, 4.441, -0.317], [0.0, 7.105, -0.317], [-4.615, 2.664, 0.307], [-3.077, 5.329, 0.307], [-1.538, 2.664, 0.307], [0.0, 5.329, 0.307], [0.0, 0.0, 0.307], [1.538, 2.664, 0.307], [3.077, 5.329, 0.307], [-4.615, 2.664, 2.2], [-3.077, 5.329, 2.2], [-1.538, 2.664, 2.2], [0.0, 5.329, 2.2], [0.0, 0.0, 2.2], [1.538, 2.664, 2.2], [3.077, 5.329, 2.2], [0.0, 1.776, 2.831], [1.538, 4.441, 2.831], [-4.615, 4.441, 2.831], [4.615, 4.441, 2.831], [-3.077, 1.776, 2.831], [-1.538, 4.441, 2.831], [0.0, 7.105, 2.831], [0.001, 1.773, 4.725], [1.536, 4.439, 4.724], [-4.615, 4.439, 4.725], [4.612, 4.437, 4.726], [-3.077, 1.773, 4.72], [-1.536, 4.438, 4.727], [-0.001, 7.107, 4.726], [-6.152, 3.555, 5.354], [3.07, 3.549, 5.349], [-3.077, 3.547, 5.342], [-1.539, 6.216, 5.347], [-1.539, 0.886, 5.343], [0.003, 3.546, 5.352], [1.539, 6.217, 5.342], [-3.082, 3.544, 7.238], [1.542, 6.213, 7.239], [-1.536, 0.889, 7.241], [-1.538, 6.217, 7.247], [3.065, 3.545, 7.25], [0.008, 3.54, 7.256], [-6.153, 3.556, 7.259], [-3.086, 5.319, 7.832], [0.008, 5.319, 7.838], [3.083, 5.325, 7.852], [-1.543, 2.666, 7.86], [-4.62, 2.658, 7.867], [0.0, 0.008, 7.863], [1.54, 2.655, 7.918], [-3.096, 5.315, 9.725], [0.015, 5.314, 9.735], [3.095, 5.327, 9.756], [-1.544, 2.674, 9.771], [-4.62, 2.651, 9.783], [-0.005, 0.015, 9.778], [1.544, 2.653, 9.88], [-1.542, 6.206, 10.232], [1.546, 6.198, 10.345], [-3.094, 3.556, 10.366], [3.11, 3.562, 10.394], [-1.54, 0.907, 10.381], [-0.014, 3.561, 10.404], [-6.153, 3.51, 10.465], [-1.63, 6.036, 12.128], [1.768, 5.983, 12.298], [-3.114, 3.562, 12.384], [3.376, 3.797, 12.389], [-0.341, 3.686, 12.395], [-1.652, 1.15, 12.4], [-6.069, 3.099, 12.471], [-1.929, 7.667, 13.813], [-4.82, 4.644, 13.923], [1.502, 4.095, 13.887], [-0.052, 5.982, 13.869], [-4.122, 2.171, 14.218], [0.326, 1.942, 14.408], [-2.525, 5.329, 14.567], [-0.023, 4.445, 15.844], [-4.711, 3.598, 16.136], [4.558, 5.445, 15.867], [-0.554, 7.206, 15.92], [2.697, 3.578, 15.942], [-2.146, 2.764, 15.839], [2.068, 6.301, 16.935], [-2.573, 5.387, 17.284], [0.503, 1.84, 17.168], [1.29, 4.083, 18.001], [-3.326, 3.17, 18.139], [-1.798, 7.617, 18.09], [-0.232, 5.844, 18.034], [-4.884, 4.968, 18.174], [-1.799, 1.402, 18.02], [-0.996, 3.611, 18.836], [-5.634, 2.719, 18.939], [3.57, 4.546, 18.894], [1.526, 2.747, 20.295], [-3.104, 1.822, 20.236], [-1.576, 6.257, 20.228], [1.031, 5.421, 20.216], [-3.578, 4.531, 20.309], [-0.453, 0.989, 20.216]]}, "structure_relaxed_in_r2scan": {"lattice_angstrom": [[6.153, 5.329, 0.0], [-7.692, 2.664, 0.0], [1.437, 1.497, 37.364]], "species": ["Al", "Al", "Al", "Cu", "Cu", "Cu", "Cu", "Cu", "Cu", "Al", "Al", "Al", "Al", "Al", "Al", "Al", "Al", "Al", "C", "Si", "Si", "Si", "Si", "Si", "Si", "Si", "C", "C", "C", "C", "C", "C", "C", "Si", "Si", "Si", "Si", "Si", "Si", "Si", "C", "C", "C", "C", "C", "C", "C", "Si", "Si", "Si", "Si", "Si", "Si", "Si", "C", "C", "C", "C", "C", "C", "C", "Si", "Si", "Si", "Si", "Si", "Si", "Si", "C", "C", "C", "C", "C", "C", "C", "Si", "Si", "Si", "Si", "Si", "Si", "Si", "C", "C", "C", "C", "C", "C", "C", "Si", "Si", "Si", "Si", "Si", "Si", "Si", "C", "C", "C", "C", "C", "C", "C", "Si", "Si", "Si", "Si", "Si", "Si", "Si", "C", "C", "C", "C", "C", "C", "C", "Si", "Si", "Si", "Si", "Si", "Si", "Si", "C", "C", "C", "C", "C", "C", "C", "Si", "Si", "Si", "Si", "Si", "Si", "Si", "C", "C", "C", "C", "C", "C", "C", "Al", "Al", "Al", "Al", "Al", "Al", "Al", "Cu", "Cu", "Cu", "Cu", "Cu", "Al", "Al", "Al", "Al", "Al", "Al", "Al", "Al", "Al", "Al", "Al", "Cu", "Cu", "Cu", "Cu", "Cu", "Cu", "Al", "Al", "Al", "Al", "Al", "Al", "Al", "Al", "Al"], "cartesian_positions_angstrom": [[-2.504, 2.222, -15.846], [2.084, 3.148, -15.744], [-0.97, 6.699, -15.698], [2.914, 5.358, -15.003], [-3.309, 6.168, -14.939], [-1.741, 4.425, -15.002], [-0.217, 2.672, -14.886], [-4.797, 1.791, -14.854], [-6.297, 3.631, -14.805], [-0.971, 0.419, -14.063], [0.567, 4.885, -13.946], [-4.053, 4.002, -13.665], [-6.22, 2.224, -12.819], [-1.659, 2.976, -12.839], [2.43, 6.438, -12.724], [3.474, 3.97, -12.708], [1.075, 2.421, -12.696], [-1.875, 5.657, -12.828], [1.627, 4.432, -12.252], [-4.627, 4.444, -10.406], [0.05, 1.813, -10.416], [-1.53, 4.428, -10.415], [1.521, 4.458, -10.386], [4.608, 4.425, -10.404], [-3.078, 1.767, -10.382], [0.028, 7.148, -10.369], [-1.508, 0.893, -9.817], [-3.083, 3.554, -9.792], [-1.528, 6.224, -9.784], [3.06, 3.556, -9.748], [1.535, 6.215, -9.727], [0.001, 3.574, -9.737], [-6.141, 3.572, -9.71], [-1.524, 0.89, -7.891], [-3.08, 3.554, -7.877], [-1.534, 6.22, -7.872], [3.075, 3.551, -7.86], [-0.0, 3.563, -7.858], [-6.146, 3.564, -7.84], [1.539, 6.221, -7.848], [-1.539, 2.664, -7.261], [3.088, 5.333, -7.255], [-1.536, 7.995, -7.25], [-3.074, 5.329, -7.256], [-4.608, 2.669, -7.237], [-0.002, 5.336, -7.236], [1.537, 2.674, -7.231], [-4.611, 2.667, -5.344], [-3.074, 5.328, -5.351], [-1.539, 2.663, -5.354], [-0.002, 5.332, -5.344], [-0.001, 0.001, -5.349], [1.539, 2.669, -5.342], [3.082, 5.332, -5.352], [-6.153, 3.554, -4.723], [3.08, 3.555, -4.725], [-3.073, 3.554, -4.724], [-1.539, 6.219, -4.723], [-1.537, 0.89, -4.724], [-0.002, 3.554, -4.724], [1.541, 6.218, -4.724], [-6.153, 3.553, -2.831], [3.077, 3.553, -2.831], [-3.077, 3.553, -2.831], [-1.538, 6.217, -2.831], [-1.538, 0.888, -2.831], [0.0, 3.553, -2.831], [1.538, 6.217, -2.831], [0.0, 1.776, -2.204], [1.538, 4.441, -2.204], [-4.615, 4.441, -2.204], [4.615, 4.441, -2.204], [-3.077, 1.776, -2.204], [-1.538, 4.441, -2.204], [0.0, 7.105, -2.204], [0.0, 1.776, -0.317], [1.538, 4.441, -0.317], [-4.615, 4.441, -0.317], [4.615, 4.441, -0.317], [-3.077, 1.776, -0.317], [-1.538, 4.441, -0.317], [0.0, 7.105, -0.317], [-4.615, 2.664, 0.307], [-3.077, 5.329, 0.307], [-1.538, 2.664, 0.307], [0.0, 5.329, 0.307], [0.0, 0.0, 0.307], [1.538, 2.664, 0.307], [3.077, 5.329, 0.307], [-4.615, 2.664, 2.2], [-3.077, 5.329, 2.2], [-1.538, 2.664, 2.2], [0.0, 5.329, 2.2], [0.0, 0.0, 2.2], [1.538, 2.664, 2.2], [3.077, 5.329, 2.2], [0.0, 1.776, 2.831], [1.538, 4.441, 2.831], [-4.615, 4.441, 2.831], [4.615, 4.441, 2.831], [-3.077, 1.776, 2.831], [-1.538, 4.441, 2.831], [0.0, 7.105, 2.831], [0.003, 1.772, 4.724], [1.538, 4.437, 4.724], [-4.615, 4.437, 4.724], [4.613, 4.436, 4.726], [-3.075, 1.772, 4.72], [-1.535, 4.436, 4.727], [0.001, 7.104, 4.726], [-6.152, 3.551, 5.351], [3.072, 3.546, 5.347], [-3.077, 3.545, 5.339], [-1.538, 6.214, 5.344], [-1.536, 0.884, 5.341], [0.005, 3.544, 5.349], [1.541, 6.215, 5.341], [-3.08, 3.541, 7.229], [1.544, 6.209, 7.232], [-1.534, 0.884, 7.234], [-1.536, 6.21, 7.237], [3.07, 3.539, 7.243], [0.008, 3.538, 7.247], [-6.15, 3.55, 7.251], [-3.082, 5.313, 7.833], [0.01, 5.316, 7.837], [3.086, 5.319, 7.845], [-1.541, 2.661, 7.852], [-4.616, 2.654, 7.864], [0.003, -0.0, 7.858], [1.541, 2.65, 7.911], [-3.092, 5.305, 9.719], [0.02, 5.305, 9.726], [3.097, 5.323, 9.74], [-1.542, 2.664, 9.752], [-4.62, 2.643, 9.771], [-0.001, 0.007, 9.764], [1.547, 2.645, 9.858], [-1.542, 6.195, 10.243], [1.55, 6.19, 10.342], [-3.091, 3.544, 10.369], [3.114, 3.556, 10.386], [-1.533, 0.901, 10.368], [-0.012, 3.553, 10.389], [-6.151, 3.504, 10.456], [-1.603, 6.056, 12.134], [1.749, 6.009, 12.289], [-3.117, 3.504, 12.376], [3.346, 3.792, 12.36], [-0.322, 3.652, 12.358], [-1.629, 1.094, 12.367], [-6.09, 3.114, 12.442], [-1.93, 7.641, 13.823], [-4.836, 4.648, 13.922], [1.48, 4.075, 13.884], [-0.047, 5.962, 13.885], [-4.165, 2.17, 14.265], [0.292, 1.917, 14.385], [-2.508, 5.3, 14.53], [-0.05, 4.43, 15.84], [-4.708, 3.627, 16.146], [4.594, 5.468, 15.889], [-0.531, 7.226, 15.908], [2.699, 3.605, 15.927], [-2.14, 2.73, 15.846], [2.088, 6.323, 16.894], [-2.566, 5.408, 17.282], [0.488, 1.869, 17.168], [1.292, 4.116, 17.997], [-3.316, 3.195, 18.128], [-1.789, 7.643, 18.104], [-0.233, 5.87, 18.034], [-4.885, 4.997, 18.172], [-1.802, 1.408, 18.088], [-0.998, 3.631, 18.864], [-5.615, 2.74, 18.937], [3.567, 4.561, 18.926], [1.519, 2.795, 20.298], [-3.146, 1.869, 20.266], [-1.607, 6.316, 20.251], [1.018, 5.457, 20.235], [-3.577, 4.577, 20.305], [-0.48, 1.061, 20.258]]}}, {"contact_face": "(110)", "contact_strains_percent": [-3.9, -5.7], "area_angstrom2": 73.8, "formula": "C81Al51Cu24Si81", "electron_barrier_eV": 1.98, "hole_barrier_eV": 0.93, "interface_energy_J_per_m2": 1.35, "rough_electron_barrier_at_the_opposite_face_eV": 1.19, "k_mesh": [4, 4, 1], "largest_force_eV_per_angstrom": 0.072, "relaxation_settled": true, "thickest_mixed_layer_angstrom": 0.0, "contact_atoms": 75, "contact_atoms_over_3.6_angstrom_from_the_semiconductors": 57, "structure_from_the_learned_potential": {"lattice_angstrom": [[9.23, 0.0, 0.0], [4.615, 7.993, 0.0], [3.664, 3.067, 37.617]], "species": ["Al", "Al", "Al", "Al", "Cu", "Cu", "Cu", "Cu", "Cu", "Cu", "Cu", "Cu", "Al", "Al", "Al", "Al", "Al", "Al", "Al", "Al", "Al", "Al", "Si", "Si", "Si", "Si", "Si", "Si", "Si", "Si", "Si", "C", "C", "C", "C", "C", "C", "C", "C", "C", "Si", "Si", "Si", "Si", "Si", "Si", "Si", "Si", "Si", "C", "C", "C", "C", "C", "C", "C", "C", "C", "Si", "Si", "Si", "Si", "Si", "Si", "Si", "Si", "Si", "C", "C", "C", "C", "C", "C", "C", "C", "C", "Si", "Si", "Si", "Si", "Si", "Si", "Si", "Si", "Si", "C", "C", "C", "C", "C", "C", "C", "C", "C", "Si", "Si", "Si", "Si", "Si", "Si", "Si", "Si", "Si", "C", "C", "C", "C", "C", "C", "C", "C", "C", "Si", "Si", "Si", "Si", "Si", "Si", "Si", "Si", "Si", "C", "C", "C", "C", "C", "C", "C", "C", "C", "Si", "Si", "Si", "Si", "Si", "Si", "Si", "Si", "Si", "C", "C", "C", "C", "C", "C", "C", "C", "C", "Si", "Si", "Si", "Si", "Si", "Si", "Si", "Si", "Si", "C", "C", "C", "C", "C", "C", "C", "C", "C", "Si", "Si", "Si", "Si", "Si", "Si", "Si", "Si", "Si", "C", "C", "C", "C", "C", "C", "C", "C", "C", "Al", "Al", "Al", "Al", "Al", "Al", "Al", "Al", "Al", "Cu", "Cu", "Cu", "Cu", "Cu", "Cu", "Cu", "Cu", "Al", "Al", "Al", "Al", "Al", "Al", "Al", "Al", "Al", "Al", "Al", "Al", "Al", "Al", "Al", "Al", "Cu", "Cu", "Cu", "Cu", "Cu", "Cu", "Cu", "Cu", "Al", "Al", "Al", "Al", "Al", "Al", "Al", "Al", "Al", "Al", "Al", "Al"], "cartesian_positions_angstrom": [[3.931, 4.498, -15.827], [6.356, 0.442, -15.544], [1.666, 0.646, -15.478], [9.252, 4.044, -15.392], [6.269, 4.408, -14.815], [4.027, 0.356, -14.737], [10.135, 6.201, -14.807], [7.538, 2.496, -14.64], [5.01, 6.363, -14.635], [4.904, 2.507, -14.618], [2.357, 2.997, -14.694], [8.626, 0.451, -14.565], [7.563, 6.297, -14.612], [9.581, 2.157, -13.084], [12.165, 6.836, -13.083], [4.397, 4.427, -13.022], [10.779, 4.562, -12.935], [7.895, 4.309, -12.87], [6.258, 1.419, -12.868], [3.232, 1.736, -12.831], [5.943, 7.636, -12.813], [9.296, 7.056, -12.728], [12.303, 7.097, -10.45], [4.61, 4.433, -10.441], [9.26, 1.798, -10.436], [10.761, 4.452, -10.399], [7.682, 4.44, -10.39], [6.16, 1.767, -10.392], [6.138, 7.121, -10.379], [3.09, 1.777, -10.359], [9.221, 7.104, -10.313], [7.72, 0.884, -9.807], [4.605, 6.208, -9.786], [6.143, 3.546, -9.778], [9.23, 3.561, -9.766], [3.074, 3.562, -9.767], [7.669, 6.216, -9.752], [10.777, 6.222, -9.75], [1.542, 0.904, -9.752], [4.626, 0.892, -9.729], [7.703, 0.887, -7.893], [4.61, 6.214, -7.884], [9.231, 3.555, -7.873], [6.147, 3.552, -7.878], [3.076, 3.559, -7.87], [10.775, 6.22, -7.862], [1.539, 0.896, -7.863], [7.683, 6.218, -7.858], [4.62, 0.893, -7.847], [7.69, 2.663, -7.263], [4.617, 7.991, -7.258], [9.229, 5.332, -7.25], [6.146, 5.326, -7.251], [6.164, 0.005, -7.25], [10.769, 2.671, -7.246], [3.079, 5.331, -7.244], [7.691, 7.995, -7.243], [4.613, 2.67, -7.244], [0.0, -0.0, -5.355], [1.539, 2.667, -5.35], [3.078, 5.331, -5.349], [3.077, 0.001, -5.348], [4.616, 2.667, -5.348], [6.152, 5.328, -5.352], [6.16, 0.002, -5.352], [7.692, 2.664, -5.358], [9.23, 5.33, -5.352], [7.694, 0.89, -4.721], [9.229, 3.553, -4.723], [10.768, 6.219, -4.721], [1.538, 0.889, -4.722], [3.077, 3.554, -4.718], [4.616, 6.218, -4.72], [4.617, 0.888, -4.721], [6.155, 3.552, -4.722], [7.691, 6.217, -4.721], [7.692, 0.888, -2.831], [9.23, 3.553, -2.831], [10.768, 6.217, -2.831], [1.538, 0.888, -2.831], [3.077, 3.553, -2.831], [4.615, 6.217, -2.831], [4.615, 0.888, -2.831], [6.153, 3.553, -2.831], [7.692, 6.217, -2.831], [6.153, 1.776, -2.204], [7.692, 4.441, -2.204], [9.23, 7.105, -2.204], [9.23, 1.776, -2.204], [10.768, 4.441, -2.204], [12.307, 7.105, -2.204], [3.077, 1.776, -2.204], [4.615, 4.441, -2.204], [6.153, 7.105, -2.204], [6.153, 1.776, -0.317], [7.692, 4.441, -0.317], [9.23, 7.105, -0.317], [9.23, 1.776, -0.317], [10.768, 4.441, -0.317], [12.307, 7.105, -0.317], [3.077, 1.776, -0.317], [4.615, 4.441, -0.317], [6.153, 7.105, -0.317], [0.0, 0.0, 0.307], [1.538, 2.664, 0.307], [3.077, 5.329, 0.307], [3.077, 0.0, 0.307], [4.615, 2.664, 0.307], [6.153, 5.329, 0.307], [6.153, 0.0, 0.307], [7.692, 2.664, 0.307], [9.23, 5.329, 0.307], [0.0, 0.0, 2.2], [1.538, 2.664, 2.2], [3.077, 5.329, 2.2], [3.077, 0.0, 2.2], [4.615, 2.664, 2.2], [6.153, 5.329, 2.2], [6.153, 0.0, 2.2], [7.692, 2.664, 2.2], [9.23, 5.329, 2.2], [6.153, 1.776, 2.831], [7.692, 4.441, 2.831], [9.23, 7.105, 2.831], [9.23, 1.776, 2.831], [10.768, 4.441, 2.831], [12.307, 7.105, 2.831], [3.077, 1.776, 2.831], [4.615, 4.441, 2.831], [6.153, 7.105, 2.831], [6.154, 1.775, 4.726], [7.692, 4.438, 4.723], [9.229, 7.103, 4.722], [9.229, 1.773, 4.724], [10.768, 4.439, 4.722], [12.308, 7.105, 4.726], [3.075, 1.772, 4.722], [4.616, 4.439, 4.725], [6.154, 7.103, 4.723], [7.692, 0.888, 5.355], [9.229, 3.549, 5.344], [10.767, 6.216, 5.345], [1.536, 0.883, 5.35], [3.076, 3.548, 5.342], [4.618, 6.217, 5.348], [4.614, 0.884, 5.343], [6.156, 3.551, 5.352], [7.692, 6.214, 5.347], [4.613, 0.885, 7.237], [9.229, 3.545, 7.24], [3.076, 3.544, 7.237], [10.769, 6.215, 7.241], [7.691, 6.21, 7.244], [4.618, 6.217, 7.245], [1.532, 0.88, 7.25], [7.692, 0.89, 7.256], [6.158, 3.55, 7.252], [3.081, 5.324, 7.839], [4.617, 2.659, 7.849], [6.15, 0.002, 7.858], [9.23, 5.318, 7.855], [10.763, 2.657, 7.857], [7.691, 7.987, 7.858], [6.154, 5.328, 7.871], [13.837, 7.988, 7.885], [7.698, 2.666, 7.886], [3.087, 5.315, 9.732], [4.617, 2.659, 9.751], [6.139, 0.012, 9.764], [9.24, 5.309, 9.758], [1.537, 2.654, 9.764], [7.692, 7.988, 9.765], [6.156, 5.321, 9.787], [13.832, 7.987, 9.809], [7.698, 2.681, 9.811], [10.778, 6.216, 10.297], [3.071, 3.546, 10.321], [1.535, 0.872, 10.369], [7.71, 6.208, 10.365], [4.602, 0.885, 10.375], [4.61, 6.204, 10.385], [6.147, 3.551, 10.381], [7.673, 0.897, 10.4], [9.255, 3.553, 10.426], [10.872, 6.148, 12.227], [3.187, 3.471, 12.322], [7.912, 6.222, 12.315], [1.62, 0.954, 12.342], [4.56, 5.963, 12.358], [7.46, 1.059, 12.355], [5.862, 3.495, 12.377], [4.492, 1.107, 12.388], [9.548, 3.515, 12.46], [12.294, 7.223, 13.954], [11.285, 4.731, 14.069], [6.449, 5.324, 13.985], [7.658, 3.327, 13.991], [9.951, 7.452, 13.985], [9.129, 1.532, 14.049], [7.664, 7.842, 14.072], [5.394, 7.391, 14.151], [2.259, 2.17, 14.691], [8.909, 5.325, 14.771], [6.448, 1.435, 14.868], [4.237, 5.24, 15.065], [11.152, 4.114, 16.501], [8.797, 0.054, 16.222], [6.563, 4.054, 16.162], [4.249, 0.221, 16.21], [11.111, 6.723, 16.17], [8.93, 2.757, 16.206], [6.624, 6.771, 16.212], [4.275, 2.847, 16.439], [8.871, 5.416, 17.494], [6.559, 1.442, 17.545], [4.182, 5.442, 17.701], [1.969, 1.485, 17.524], [10.03, 7.452, 18.384], [7.706, 3.416, 18.427], [5.408, 7.438, 18.338], [3.081, 3.452, 18.632], [11.129, 5.461, 18.594], [8.869, 1.433, 18.404], [6.554, 5.398, 18.354], [4.249, 1.456, 18.512], [12.331, 7.462, 19.439], [9.987, 3.434, 19.389], [7.717, 7.392, 19.175], [5.423, 3.428, 19.42], [9.906, 6.134, 20.695], [7.758, 2.071, 20.664], [5.41, 6.067, 20.467], [3.073, 2.164, 20.791], [5.413, 0.811, 20.63], [7.673, 4.744, 20.674], [0.849, 0.771, 20.52], [3.054, 4.838, 20.783]]}, "structure_relaxed_in_r2scan": {"lattice_angstrom": [[9.23, 0.0, 0.0], [4.615, 7.993, 0.0], [3.687, 3.047, 37.604]], "species": ["Al", "Al", "Al", "Al", "Cu", "Cu", "Cu", "Cu", "Cu", "Cu", "Cu", "Cu", "Al", "Al", "Al", "Al", "Al", "Al", "Al", "Al", "Al", "Al", "Si", "Si", "Si", "Si", "Si", "Si", "Si", "Si", "Si", "C", "C", "C", "C", "C", "C", "C", "C", "C", "Si", "Si", "Si", "Si", "Si", "Si", "Si", "Si", "Si", "C", "C", "C", "C", "C", "C", "C", "C", "C", "Si", "Si", "Si", "Si", "Si", "Si", "Si", "Si", "Si", "C", "C", "C", "C", "C", "C", "C", "C", "C", "Si", "Si", "Si", "Si", "Si", "Si", "Si", "Si", "Si", "C", "C", "C", "C", "C", "C", "C", "C", "C", "Si", "Si", "Si", "Si", "Si", "Si", "Si", "Si", "Si", "C", "C", "C", "C", "C", "C", "C", "C", "C", "Si", "Si", "Si", "Si", "Si", "Si", "Si", "Si", "Si", "C", "C", "C", "C", "C", "C", "C", "C", "C", "Si", "Si", "Si", "Si", "Si", "Si", "Si", "Si", "Si", "C", "C", "C", "C", "C", "C", "C", "C", "C", "Si", "Si", "Si", "Si", "Si", "Si", "Si", "Si", "Si", "C", "C", "C", "C", "C", "C", "C", "C", "C", "Si", "Si", "Si", "Si", "Si", "Si", "Si", "Si", "Si", "C", "C", "C", "C", "C", "C", "C", "C", "C", "Al", "Al", "Al", "Al", "Al", "Al", "Al", "Al", "Al", "Cu", "Cu", "Cu", "Cu", "Cu", "Cu", "Cu", "Cu", "Al", "Al", "Al", "Al", "Al", "Al", "Al", "Al", "Al", "Al", "Al", "Al", "Al", "Al", "Al", "Al", "Cu", "Cu", "Cu", "Cu", "Cu", "Cu", "Cu", "Cu", "Al", "Al", "Al", "Al", "Al", "Al", "Al", "Al", "Al", "Al", "Al", "Al"], "cartesian_positions_angstrom": [[3.942, 4.478, -15.829], [6.344, 0.451, -15.548], [1.623, 0.64, -15.453], [9.293, 4.036, -15.354], [6.274, 4.426, -14.801], [4.011, 0.38, -14.785], [10.092, 6.231, -14.808], [7.536, 2.511, -14.641], [4.999, 6.363, -14.662], [4.922, 2.517, -14.616], [2.402, 2.953, -14.709], [8.584, 0.441, -14.552], [7.54, 6.328, -14.591], [9.562, 2.125, -13.046], [12.144, 6.829, -13.057], [4.37, 4.418, -13.022], [10.774, 4.539, -12.94], [7.913, 4.327, -12.873], [6.245, 1.422, -12.88], [3.236, 1.71, -12.826], [5.922, 7.598, -12.806], [9.253, 7.068, -12.736], [12.304, 7.097, -10.444], [4.612, 4.433, -10.444], [9.262, 1.797, -10.43], [10.764, 4.45, -10.401], [7.69, 4.44, -10.392], [6.169, 1.761, -10.398], [6.139, 7.124, -10.374], [3.095, 1.776, -10.359], [9.228, 7.107, -10.323], [7.721, 0.883, -9.799], [4.607, 6.206, -9.784], [6.148, 3.546, -9.786], [9.233, 3.562, -9.762], [3.079, 3.562, -9.768], [7.674, 6.217, -9.756], [10.778, 6.221, -9.751], [1.548, 0.903, -9.743], [4.633, 0.892, -9.729], [7.705, 0.886, -7.89], [4.611, 6.212, -7.881], [9.233, 3.556, -7.872], [6.15, 3.551, -7.881], [3.079, 3.559, -7.871], [10.776, 6.219, -7.864], [1.542, 0.895, -7.86], [7.685, 6.218, -7.862], [4.624, 0.892, -7.85], [7.693, 2.663, -7.262], [4.62, 7.99, -7.255], [9.23, 5.332, -7.251], [6.149, 5.326, -7.252], [6.166, 0.003, -7.249], [10.771, 2.671, -7.246], [3.078, 5.33, -7.244], [7.694, 7.996, -7.244], [4.615, 2.669, -7.244], [0.001, -0.001, -5.354], [1.539, 2.668, -5.35], [3.078, 5.329, -5.349], [3.077, -0.0, -5.348], [4.616, 2.668, -5.348], [6.151, 5.328, -5.352], [6.159, 0.001, -5.351], [7.692, 2.663, -5.358], [9.23, 5.331, -5.352], [7.695, 0.889, -4.724], [9.229, 3.554, -4.726], [10.769, 6.218, -4.724], [1.539, 0.89, -4.725], [3.077, 3.554, -4.722], [4.615, 6.218, -4.723], [4.617, 0.888, -4.724], [6.156, 3.553, -4.724], [7.691, 6.216, -4.724], [7.692, 0.888, -2.831], [9.23, 3.553, -2.831], [10.768, 6.217, -2.831], [1.538, 0.888, -2.831], [3.077, 3.553, -2.831], [4.615, 6.217, -2.831], [4.615, 0.888, -2.831], [6.153, 3.553, -2.831], [7.692, 6.217, -2.831], [6.153, 1.776, -2.204], [7.692, 4.441, -2.204], [9.23, 7.105, -2.204], [9.23, 1.776, -2.204], [10.768, 4.441, -2.204], [12.307, 7.105, -2.204], [3.077, 1.776, -2.204], [4.615, 4.441, -2.204], [6.153, 7.105, -2.204], [6.153, 1.776, -0.317], [7.692, 4.441, -0.317], [9.23, 7.105, -0.317], [9.23, 1.776, -0.317], [10.768, 4.441, -0.317], [12.307, 7.105, -0.317], [3.077, 1.776, -0.317], [4.615, 4.441, -0.317], [6.153, 7.105, -0.317], [0.0, 0.0, 0.307], [1.538, 2.664, 0.307], [3.077, 5.329, 0.307], [3.077, 0.0, 0.307], [4.615, 2.664, 0.307], [6.153, 5.329, 0.307], [6.153, 0.0, 0.307], [7.692, 2.664, 0.307], [9.23, 5.329, 0.307], [0.0, 0.0, 2.2], [1.538, 2.664, 2.2], [3.077, 5.329, 2.2], [3.077, 0.0, 2.2], [4.615, 2.664, 2.2], [6.153, 5.329, 2.2], [6.153, 0.0, 2.2], [7.692, 2.664, 2.2], [9.23, 5.329, 2.2], [6.153, 1.776, 2.831], [7.692, 4.441, 2.831], [9.23, 7.105, 2.831], [9.23, 1.776, 2.831], [10.768, 4.441, 2.831], [12.307, 7.105, 2.831], [3.077, 1.776, 2.831], [4.615, 4.441, 2.831], [6.153, 7.105, 2.831], [6.152, 1.776, 4.726], [7.69, 4.44, 4.722], [9.227, 7.104, 4.721], [9.227, 1.775, 4.723], [10.765, 4.44, 4.721], [12.305, 7.106, 4.725], [3.072, 1.774, 4.722], [4.614, 4.44, 4.725], [6.152, 7.104, 4.722], [7.691, 0.889, 5.355], [9.227, 3.551, 5.345], [10.765, 6.217, 5.345], [1.532, 0.885, 5.35], [3.072, 3.55, 5.34], [4.616, 6.219, 5.348], [4.611, 0.886, 5.342], [6.155, 3.553, 5.351], [7.69, 6.215, 5.347], [4.608, 0.887, 7.231], [9.224, 3.547, 7.236], [3.071, 3.547, 7.229], [10.763, 6.217, 7.235], [7.687, 6.213, 7.238], [4.615, 6.219, 7.241], [1.526, 0.882, 7.245], [7.688, 0.892, 7.251], [6.155, 3.553, 7.247], [3.077, 5.326, 7.835], [4.612, 2.662, 7.842], [6.146, 0.005, 7.853], [9.224, 5.32, 7.857], [10.759, 2.659, 7.855], [7.685, 7.989, 7.856], [6.151, 5.331, 7.872], [13.832, 7.989, 7.889], [7.694, 2.668, 7.884], [3.078, 5.314, 9.72], [4.609, 2.661, 9.736], [6.13, 0.016, 9.749], [9.233, 5.311, 9.755], [1.53, 2.659, 9.755], [7.688, 7.994, 9.754], [6.149, 5.319, 9.781], [13.822, 7.988, 9.81], [7.689, 2.682, 9.802], [10.768, 6.217, 10.29], [3.064, 3.547, 10.32], [1.53, 0.879, 10.37], [7.705, 6.212, 10.375], [4.593, 0.891, 10.364], [4.6, 6.199, 10.388], [6.139, 3.551, 10.376], [7.659, 0.899, 10.402], [9.248, 3.556, 10.433], [10.93, 6.185, 12.19], [3.163, 3.49, 12.311], [7.832, 6.305, 12.322], [1.616, 0.951, 12.333], [4.556, 5.954, 12.359], [7.408, 1.078, 12.349], [5.864, 3.485, 12.358], [4.495, 1.1, 12.356], [9.547, 3.488, 12.454], [12.323, 7.247, 13.942], [11.266, 4.816, 14.084], [6.443, 5.286, 13.993], [7.656, 3.306, 13.991], [9.972, 7.432, 13.962], [9.11, 1.499, 14.045], [7.691, 7.888, 14.093], [5.432, 7.379, 14.119], [2.197, 2.198, 14.662], [8.873, 5.342, 14.758], [6.517, 1.377, 14.915], [4.252, 5.287, 15.084], [11.157, 4.107, 16.484], [8.832, 0.046, 16.198], [6.58, 4.056, 16.179], [4.266, 0.203, 16.216], [11.141, 6.727, 16.151], [8.932, 2.742, 16.197], [6.629, 6.758, 16.189], [4.276, 2.835, 16.446], [8.876, 5.422, 17.485], [6.558, 1.448, 17.571], [4.213, 5.443, 17.721], [1.972, 1.496, 17.539], [10.036, 7.452, 18.395], [7.725, 3.426, 18.428], [5.426, 7.448, 18.321], [3.088, 3.457, 18.616], [11.149, 5.472, 18.557], [8.881, 1.434, 18.401], [6.572, 5.408, 18.365], [4.25, 1.454, 18.513], [12.351, 7.468, 19.433], [10.005, 3.451, 19.378], [7.717, 7.409, 19.16], [5.422, 3.422, 19.402], [9.963, 6.118, 20.695], [7.736, 2.061, 20.642], [5.424, 6.072, 20.454], [3.067, 2.154, 20.768], [5.411, 0.816, 20.621], [7.714, 4.774, 20.659], [0.851, 0.759, 20.517], [3.072, 4.81, 20.768]]}}], "notes_on_the_results": {"notes": ["the search could add or remove atoms at the chemical potentials given, as if from a reservoir, and the interface energy includes what that gained; had the two crystals been their only source, with pure elements left over, the same cells would give 1.55 J/m², or less if those elements reacted in turn"]}, "run_times": ["structure search with the learned potential PET-MAD, 2 runs (183 to 237 atoms): 1,567 to 1,606 s each on 16 vCPUs (AMD EPYC).", "r²SCAN relaxation in our DFT code, 2 runs (183 to 237 atoms): 113 to 206 s each on 16 vCPUs (Intel Xeon).", "r²SCAN single point in our DFT code (183 atoms): 732 s on 16 vCPUs (Intel Xeon).", "r²SCAN single point in our DFT code (237 atoms): 355 s on 16 vCPUs (Intel Xeon)."]}